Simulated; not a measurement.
{"formula": "Co4MnSe8", "space_group": "F-43m", "property": "magnetic moments under pressure", "method": {"name": "r²SCAN, from cells of slightly less and more volume with the shape and atoms relaxed, at 0 K", "program": "dft", "known_error": "In our tests of r²SCAN on three strongly magnetic metals, the net moment's fall with pressure was within 12% of the measured one in two of them, but three times too small in YFe₂, and in 29 crystals whose d ln m/d ln V was 1 or more, another meta-GGA found no magnetic order in half, and typically differed by a factor of two in the rest."}, "notes": ["The remaining notes are on the crystal's structure and ground state.", "Without a U, r²SCAN can turn an insulating sulfide or selenide with moments into a metal, as r²SCAN did GaV₄S₈ in our tests, though most such metals had no gap in HSE06 either.", "r²SCAN can give a metal moments that are too large, or that the real one lacks, and can choose the wrong order."], "caution": "The crystal's structure or ground state is in some doubt; see the notes after the results.", "structure": {"cell": {"a": 10.031}, "sites": [["Co", "16e", 0.3785, 0.3785, 0.3785], ["Mn", "4a", 0, 0, 0], ["Se", "16e", 0.138, 0.138, 0.138], ["Se", "16e", 0.6117, 0.6117, 0.6117]], "relaxed_in": "r²SCAN", "starting_structure": "a calculated one from the Alexandria database"}, "values": {"log_moment_slope_with_log_volume": 0.78, "hydrostatic_bulk_modulus_GPa": 67.4}, "ground_state": {"method": "r²SCAN", "program": "dft", "energy_above_hull_meV_per_atom": 42, "magnetic_order": "ferromagnetic"}, "notes_on_the_results": {"notes": ["With 2% less and more volume (steps of 0.02 in ln V), and the shape and atoms relaxed, in the same magnetic order, the pressure changes by +1.41 and −1.28 GPa, which is a bulk modulus of 67.4 GPa.", "The integral of the spin density's size, which is 0.44 μB per atom, changes by −1.55% when squeezed and by +1.55% when stretched, so d ln m/d ln V is 0.78. The net moment doesn't change.", "The remaining notes are on the crystal's structure and ground state.", "The Mn ions lie on a symmetry axis and, by a rough count from the net moment, may have their d level partly filled. Uniform strains that split it led to no clearly lower state, but no run started from a Jahn–Teller distortion that alternates from ion to ion. So r²SCAN could have missed a gap that needs such a distortion, or an order of the orbitals or charges."]}, "run_times": {"this_property": ["r²SCAN relaxation in a fixed cell, 3 runs (13 atoms, 7×7×7 k-mesh, spin-polarised): from 13 s (1 step) to 38 s (4 steps) on 16 vCPUs (AMD EPYC), summing to 82 s."]}}